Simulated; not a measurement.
{"formula": "ZrGe0.25Si0.75O4", "space_group": "I4_1/a", "property": "random alloy", "of": {"alloy": "ZrGe1-xSixO4", "x": 0.75}, "method": {"name": "r²SCAN on a special quasirandom cell of 120 atoms, at 0 K and without the entropy of mixing; the gap is HSE06's without spin–orbit coupling, self-consistent on one k-point, plus what a dense mesh adds in the end members, and with degenerate band edges averaged", "program": "The DFT code, and icet 4.0 for the arrangement", "known_error": "In our tests on crystals other than halides to which it gave 4 to 6 eV, HSE06 missed 14 measured band gaps by 0.4 eV on average, nearly always too narrow, and 28 edges of absorption by as much, either way; in 15 alloys, mostly of tetrahedral semiconductors, its bowing was 0.2 eV off on average."}, "notes": ["A point with no name holds a band edge of an end member, and in the alloy may lie on a valley's slope.", "In our tests two codes' mixing energies differed by up to 1.3 meV per atom, which here would be 0.04 eV in the interaction parameter.", "The distances are means over each shared site's 4 nearest atoms.", "Our list of phases has no other structure of this formula, so none was compared.", "Coordinates of k are in the reciprocal axes of the conventional cell."], "structure": {"origin_choice": 2, "cell": {"a": 4.772, "c": 10.554}, "sites": [["Zr", "4a", 0, 0.25, 0.125], [{"Ge": 0.25, "Si": 0.75}, "4b", 0, 0.25, 0.625], ["O", "16f", 0.1608, 0.0107, 0.2967]], "relaxed_in": "r²SCAN", "starting_structure": "one between the relaxed ZrGeO4 and ZrSiO4, both begun in the structure of ZrGeO4, which is a measured one from the Crystallography Open Database"}, "values": {"band_gap_eV": 5.96, "band_gap_with_spin_orbit_eV": 5.96, "gap_type": "indirect", "valence_top_at": "Γ", "conduction_bottom_at": "near k = (0.39, 0.39, 0.89)", "least_direct_gap_eV": 6.12, "gaps_to_the_conduction_edge_at_other_points_eV": {"near k = (0.55, 0.13, 0.02)": 6.02, "near k = (0, 0, 0.64)": 6.13}, "bowing_at_this_x_eV": 0.21, "end_members_gaps_in_this_structure_eV": {"ZrGeO4": 5.78, "ZrSiO4": 5.98}, "mixing_energy_meV_per_atom": 3.1, "interaction_parameter_eV_per_shared_site": 0.099, "formation_energy_eV_per_atom": -3.212, "density_g_per_cm3": 5.37, "volume_Å3_per_atom": 10.02, "volume_above_vegards_law_percent": 0.1, "mean_nearest_neighbour_distances_Å": {"Ge–O": 1.76, "Si–O": 1.65}}, "ground_state": {"method": "r²SCAN", "program": "dft", "energy_above_hull_meV_per_atom": 55}, "notes_on_the_results": {"notes": ["The bowing is of the gap from Γ to near k = (0.39, 0.39, 0.89), which is 6.07 eV in ZrGeO4 and 5.98 in ZrSiO4.", "Among measured and predicted phases the hull is of ZrSiO4 (I4_1/amd) and ZrGeO4 (I4_1/a), and lies 52 meV per atom below the end members in this structure, from which the mixing energy is taken.", "The structure is the supercell's average, in ZrGeO4's symmetry, and the atoms lie up to 0.10 Å from its sites. A learned potential took the relaxation's first steps, and DFT finished it.", "The formation energy is relative to ω-Zr (lower in r²SCAN than its usual form), diamond Ge, diamond Si and O₂ molecules."]}, "run_times": {"this_property": ["r²SCAN single point, 6 runs (12 atoms): from 7 s (75 k-points, spin-polarised) to 12 s (288 k-points) on 4 vCPUs, summing to 57 s.", "r²SCAN relaxation, 2 runs (12 atoms, 75 k-points, 5 steps): 7 to 9 s each on 4 vCPUs.", "r²SCAN relaxation (120 atoms, 2×2×2 k-mesh, 4 steps): 59 s on 16 vCPUs (AMD EPYC).", "r²SCAN single point with band energies, 7 runs (12 atoms): from 5 s (10 k-points, bands at 4 k-points) to 21 s (75 k-points, bands at 81 k-points) on 4 vCPUs, summing to 67 s.", "r²SCAN single point with band energies (120 atoms, 1 k-point, bands at 10 k-points): 58 s on 16 vCPUs (AMD EPYC).", "The learned potential PET-MAD, first guess at the structure, which DFT may not use (12 atoms): 16 s on 4 vCPUs (AMD EPYC).", "The learned potential PET-MAD, relaxations of the shaken end members, with the choice of their supercell (120 atoms): 34 s on 4 vCPUs (Intel Xeon).", "HSE06 single point with band energies, 4 runs (12 atoms, bands at 4 k-points): from 12 s (4×4×4 k-mesh) to 19 s (10 k-points) on 16 vCPUs (AMD EPYC), summing to 62 s.", "icet and the learned potential PET-MAD, search for a special quasirandom structure, and its relaxation to start DFT from (120 atoms): 45 s on 4 vCPUs (Intel Xeon).", "r²SCAN+SOC single point with band energies, 2 runs (12 atoms, 10 k-points, bands at 4 k-points): 9 to 10 s each on 4 vCPUs (AMD EPYC).", "HSE06 single point with unfolded bands (120 atoms, 1 k-point, bands at 4 k-points): 20 min on 16 vCPUs (AMD EPYC).", "Together these used 6.5 vCPU-hours.", "Its runs, timed or not, include those on its pure end members."]}}